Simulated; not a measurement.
{"formula": "Ga5P3Se3", "space_group": "Pmm2", "property": "lattice thermal conductivity", "of": {"temperature_K": 300}, "method": {"name": "the phonons' Boltzmann equation with three-phonon, four-phonon and isotope scattering, and wave-like tunnelling between branches, on forces from r²SCAN", "program": "The DFT code, phono3py 4.13 and FourPhonon 1.3, with our own scripts for the force constants", "known_error": "In our test of r²SCAN near 300 K on 44 crystals that are bonded in three dimensions, it lay typically 13% above single crystals' measured values and 50% above polycrystals', and one in ten was off by a factor of 2."}, "notes": ["The conductivity is a mean over directions, for the perfect lattice as it is at 0 K, whether or not that survives to this temperature.", "The force constants were fitted to the forces in 128 randomly displaced supercells, with Born charges found by perturbation theory with r²SCAN.", "The strongest bonds set the cubic forces' share, which says little of a loosely held atom.", "The carriers' medians are weighted by the heat that each mode carries, and that of the free path needn't be the product of the other two. These medians follow whichever modes still carry the heat, so more scattering can raise them.", "The carriers' speed along a direction is only its part that way, and the figures that name no direction are of the mean.", "Branches are counted from the lowest at each wavevector.", "The phonons' mesh has 825 wavevectors, and a listed mode's share of the heat is that of all its equivalent wavevectors together. The modes nearest Γ also stand for the longer waves that the mesh misses, so their shares, and those of the lowest frequencies, depend on the mesh.", "Tunnelling between branches is in the conductivity, and is left out of the shares of the heat and of the medians.", "The grains' walls are taken to scatter every phonon. The values by axis within one grain include tunnelling.", "The crystal is taken as perfectly ordered, and any mixing of its elements on one kind of site, as in a solid solution, would usually lower the conductivity, and greatly if their masses differ widely.", "An element's sites are numbered in the order in which the structure lists them.", "Wavevectors q are in the reciprocal axes of the conventional cell."], "values": {"conductivity_W_per_m_K": 12, "conductivity_by_axis_W_per_m_K": {"a": 18, "b": 8.3, "c": 10}, "isotopically_pure_conductivity_W_per_m_K": 13, "conductivity_in_100_nm_grains_W_per_m_K": 6.0, "conductivity_by_axis_within_one_100_nm_grain_W_per_m_K": {"a": 9.8, "b": 3.5, "c": 4.6}, "frequency_below_which_heat_is_carried_in_100_nm_grains_cm-1": {"50%": 71, "90%": 142}, "percent_of_heat_by_the_lowest_three_branches_in_100_nm_grains": 47, "lattice_thermal_diffusivity_mm2_per_s": 7.3, "isochoric_heat_capacity_MJ_per_m3_K": 1.67, "heat_carriers": {"median_free_path_nm": 120, "median_speed_km_per_s": 2.3, "median_lifetime_ps": 49, "percent_of_heat_capacity_that_carries_half_the_heat": 1.4}, "heat_carriers_along_the_best_direction": {"median_speed_km_per_s": 1.8, "median_lifetime_ps": 36, "percent_of_heat_capacity_that_carries_half_the_heat": 1.6}, "heat_carriers_along_the_worst_direction": {"median_speed_km_per_s": 1.6, "median_lifetime_ps": 61, "percent_of_heat_capacity_that_carries_half_the_heat": 0.38}, "frequency_below_which_heat_is_carried_cm-1": {"50%": 52, "90%": 109}, "percent_of_heat_by_frequency_cm-1": {"0 to 20": 7, "20 to 40": 33, "40 to 60": 19, "60 to 80": 19, "80 to 100": 9, "100 to 120": 5, "120 to 140": 3, "140 to 160": 2, "over 160": 4}, "percent_of_heat_by_branch": {"1": 29, "2": 22, "3": 17, "4": 4, "5": 4, "6": 5, "7 to 33": 19}, "modes_that_carry_the_most_heat": [{"branch": 3, "at": "q = (0, 0, 1/11)", "equivalent_wavevectors": 2, "frequency_cm-1": 25, "speed_km_per_s": 4.5, "lifetime_ps": 230, "percent_of_heat": 2.8}, {"branch": 1, "at": "q = (1/15, 1/5, 1/11)", "equivalent_wavevectors": 8, "frequency_cm-1": 23, "speed_km_per_s": 2.4, "lifetime_ps": 200, "percent_of_heat": 2.2}, {"branch": 3, "at": "q = (0, 1/5, 0)", "equivalent_wavevectors": 2, "frequency_cm-1": 29, "speed_km_per_s": 4.8, "lifetime_ps": 140, "percent_of_heat": 2.1}, {"branch": 3, "at": "q = (1/15, 1/5, 0)", "equivalent_wavevectors": 4, "frequency_cm-1": 35, "speed_km_per_s": 4.1, "lifetime_ps": 110, "percent_of_heat": 2.1}, {"branch": 1, "at": "q = (0, 1/5, 1/11)", "equivalent_wavevectors": 4, "frequency_cm-1": 21, "speed_km_per_s": 2.5, "lifetime_ps": 290, "percent_of_heat": 2.0}, {"branch": 3, "at": "q = (1/15, 0, 0)", "equivalent_wavevectors": 2, "frequency_cm-1": 30, "speed_km_per_s": 4.9, "lifetime_ps": 120, "percent_of_heat": 1.8}, {"branch": 1, "at": "q = (1/15, 1/5, 0)", "equivalent_wavevectors": 4, "frequency_cm-1": 23, "speed_km_per_s": 2.8, "lifetime_ps": 150, "percent_of_heat": 1.4}, {"branch": 2, "at": "q = (1/15, 0, 0)", "equivalent_wavevectors": 2, "frequency_cm-1": 19, "speed_km_per_s": 3.3, "lifetime_ps": 190, "percent_of_heat": 1.3}], "heat_capacity_weighted_anharmonic_linewidth_percent_of_frequency": 0.77, "cubic_forces_at_classical_thermal_displacements_percent_of_harmonic": 16, "four_phonon_percent_of_heat_carrying_phonons_scattering": 14, "tunnelling_percent_of_conductivity": 1}, "structure": {"cell": {"a": 3.86, "b": 11.578, "c": 5.509}, "sites": [["Ga", "1a", 0, 0, 0], ["Ga", "2g", 0, 0.3365, 0.0084], ["Ga", "2h", 0.5, 0.1632, 0.4969], ["P", "1c", 0.5, 0, 0.7516], ["P", "2g", 0, 0.1667, 0.2493], ["Se", "1b", 0, 0.5, 0.2591], ["Se", "2h", 0.5, 0.3412, 0.7306]], "relaxed_in": "r²SCAN", "starting_structure": "a calculated one, made by putting other elements into a structure from the Materials Project or the Crystallography Open Database and relaxing it with the learned potential PET-OMat"}, "ground_state": {"method": "r²SCAN", "program": "dft", "energy_above_hull_meV_per_atom": 6, "magnetic_order": "none"}, "notes_on_the_results": {"notes": ["The conductivity would be 22% higher without four-phonon scattering, and 2% lower in the relaxation-time approximation.", "Our own correction for the longest sound waves, which phono3py's mesh samples poorly, gives 11% of the conductivity.", "By the fitted force constants, the lowest optical mode at Γ is 49 cm⁻¹, moving the atoms mostly along a, with 89% of its kinetic energy on Se (88% on Se1); and the lowest mode of the waves that double the cell, at q = (0, 1/2, 0), is 23 cm⁻¹, moving the atoms mostly along a, with 60% of its kinetic energy on Ga (27% on Ga3 and 19% on Ga2), 22% on Se (22% on Se2) and 18% on P (12% on P2). Under 40 cm⁻¹ the fit can be off by tens of cm⁻¹, and can hide a weak instability. A mode can be low because its atoms are heavy, so these shares needn't show which atom is held most loosely.", "A separate calculation of its harmonic spectrum, by frozen waves, found no imaginary mode at its own wavevectors.", "The remaining notes are on the crystal's structure and ground state.", "At its size, the gap in r²SCAN is typically 20 to 40% too narrow, by our tests, and can be under half the real one."]}, "run_times": {"this_property": ["Drawing of randomly displaced supercells: 2 s on 4 vCPUs (AMD EPYC).", "r²SCAN single point, 128 runs: from 7 s (33 atoms, 12 k-points) to 26 s (55 atoms, 10 k-points) on 16 vCPUs, summing to 30 min.", "r²SCAN single point, 4 runs (33 atoms, 10 k-points): 14 to 16 s each on 4 vCPUs (AMD EPYC), summing to 60 s.", "r²SCAN DFPT permittivity and Born charges with their ground state (11 atoms, 100 k-points, 384-point k-mesh for the density and further k-points of its own for the field's response): 65 s on 16 vCPUs (AMD EPYC).", "phono3py and FourPhonon, phonon Boltzmann transport with three-phonon scattering and randomly sampled four-phonon processes, after a fit of force constants to given forces (11 atoms, 825 three-phonon q-points): 3.1 min on 16 vCPUs (AMD EPYC).", "Together these used 9.2 vCPU-hours."]}}